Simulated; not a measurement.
{"formula": "Am4OBr6", "space_group": "P6_3mc", "property": "orbital make-up of the electronic states", "method": {"name": "r²SCAN+rVV10, with Löwdin's projections of the states", "program": "our DFT code", "known_error": "In our tests on 61 crystals, our DFT code and VASP agreed within 0.05 eV on a centre and 1 point on a share nine times in ten, but another choice of orbitals often changes a share by 10 to 60% of itself, and typically moves a centre by 0.1 eV, or by 0.3 for an early metal's d and 0.7 for a metal's p."}, "notes": ["Our DFT code projects the states on free atoms' orbitals, made orthogonal by Löwdin's method, and our own script averages over energy, so counts and shares are approximate.", "A shell's centre is the mean energy of the middle 80% of its filled states, over all its element's atoms, and its marks are the means around their 10% and 90% points. Its count includes its share of the bonds, so a formally empty shell has one too.", "What a shell has below the lowest energy that is counted, as in the 2s bands of N, O and F, is left out, so its count can be short.", "Energies are from the valence-band top, and states are counted down to −12 eV. A shell may have gaps between its marks, so its centre is a mean and needn't be a level. Weight in a distant band can pull a mark far out, and the centre too.", "In reality the 5f states of Am are much changed by spin–orbit coupling and by correlation, which are left out, so their figures are only a rough guide.", "The shares of the highest filled and the lowest empty state are means over any states that are degenerate with them. Those within 0.3 eV can differ, since a flatter band nearby can outweigh that state.", "The d shell of Am is wide enough to take in part of the neighbours' states, so its weight in the filled states can be too high.", "These states are calculated without spin–orbit coupling, which would split Br 4p.", "The remaining notes are on the crystal's structure and ground state.", "Nearly all the compounds of Am from which the hull is built are copies of like elements' compounds, so a missing competing phase is likelier than usual.", "A partly filled 5f shell has several states in r²SCAN, and a calculation can end in one that is up to 0.1 eV per atom above the lowest, with another gap and another ranking of the magnetic orders. In our tests against measurement, r²SCAN bound trivalent americium too weakly, by about 0.8 eV for each Am atom, and tetravalent by 0.4. So it can make americium divalent where it really isn't.", "The ground state's moments on americium are the spins alone, without the orbital moments that spin–orbit coupling brings. In trivalent americium, the usual kind, the orbital moment cancels the spin, so americium may really have no moment.", "r²SCAN puts the filled 5f levels of americium too high and the empty ones too low, so the real gap may be much wider than r²SCAN's, as it was by 1.5 to 2 eV in our tests of three dioxides.", "The ground state's two gaps alone don't show whether spin–orbit coupling has inverted the bands.", "With spin–orbit coupling a gap in r²SCAN+rVV10 is usually too narrow, unless the bands are inverted, so it needn't be nearer the real one than the gap without.", "r²SCAN+rVV10 can choose the wrong magnetic order, or give one to a crystal that really has none."], "caution": "Some of these results are doubtful; see the notes after them.", "structure": {"cell": {"a": 9.743, "c": 7.381}, "sites": [["Am", "2b", "1/3", "2/3", 0], ["Am", "6c", 0.2001, 0.7999, 0.4177], ["O", "2b", "1/3", "2/3", 0.3169], ["Br", "6c", 0.1387, 0.8613, 0.028], ["Br", "6c", 0.4676, 0.5324, 0.7114]], "relaxed_in": "r²SCAN+rVV10", "starting_structure": "a guess, made by putting other elements into another crystal's structure, with its cell estimated from like compounds, by learned potentials and a fit to DFT's volumes"}, "values": {"filled_shells": {"Am 6d": {"electrons_per_atom": 1.1, "centre_eV": -5.46, "lower_mark_eV": -6.6, "upper_mark_eV": -2.4}, "Am 5f": {"electrons_per_atom": 6.9, "centre_eV": -0.46, "lower_mark_eV": -0.7, "upper_mark_eV": -0.2}, "O 2p": {"electrons_per_atom": 4.7, "centre_eV": -4.93, "lower_mark_eV": -5.9, "upper_mark_eV": -4.3}, "Br 4p": {"electrons_per_atom": 5.2, "centre_eV": -5.27, "lower_mark_eV": -6.5, "upper_mark_eV": -4.3}}, "shares_within_0.3_eV_of_the_valence_band_top_percent": {"Am 5f": 92, "Am 6d": 3, "Br 4p": 2, "O 2p": 2, "the rest": 1}, "shares_within_0.3_eV_of_the_conduction_band_bottom_percent": {"Am 5f": 6, "Br 4p": 4, "Am 6d": 3, "the rest": 86}, "shares_of_the_highest_filled_state_percent": {"Am 5f": 88, "Br 4p": 4, "O 2p": 4, "Am 6d": 3, "the rest": 1}, "shares_of_the_lowest_empty_state_percent": {"Am 5f": 9, "Am 6d": 2, "Br 4p": 2, "the rest": 88}, "other_spins_edge_below_the_valence_band_top_eV": 3.97, "other_spins_edge_above_the_conduction_band_bottom_eV": 0.62, "top_and_bottom_have_opposite_spins": false}, "ground_state": {"method": "r²SCAN+rVV10", "program": "our DFT code", "energy_above_hull_meV_per_atom": 0, "magnetic_order": "ferromagnetic"}, "notes_on_the_results": {"notes": ["The rest of the states lies in shells that aren't named, such as most elements' outer s, or in no orbital, as between the atoms. At the conduction-band bottom it is so large that the named shells are a poor description. Most metals' empty p shells aren't projected on, so their neighbours' counts and shares take in part of that weight.", "The remaining notes are on the crystal's structure and ground state.", "The gap depends on the magnetic order: on the k-points of the final runs in r²SCAN+rVV10, an order with opposed spins at +5.4 meV per Am has a gap about 0.3 eV wider than the given order's."]}, "run_times": {"this_property": ["Our DFT code, r²SCAN+rVV10 single point with density of states (22 atoms, 4×4×4 k-mesh, 392-point k-mesh for the density of states, spin-polarised): 5.3 min on 16 vCPUs (Intel Xeon)."]}}